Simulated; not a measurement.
{"formula": "P", "space_group": "P-1", "property": "point defect", "of": {"defect": "Ge on P's site", "site": ["P", "2i", 0.2898, 0.3689, 0.3291]}, "method": {"name": "r²SCAN+rVV10 supercell at one k-point, searched from several starting structures in PBEsol, corrected for its size, and set against HSE06's band edges", "program": "VASP 6.6.1, with our DFT code for the band edges and the permittivity, and pydefect 0.10.1 for the correction", "known_error": "Twenty-four acceptors' levels were 0.26 eV from measured ones on average, and mostly too deep; formation energies were 0.5 eV off for Schottky and Frenkel pairs, nearly all in halides, and a like calculation of neutral oxygen vacancies was 0.8 eV off."}, "notes": ["Only the nearest neighbours are listed, so longer bonds may be left out.", "The remaining notes are on the crystal's structure and ground state.", "The gap in r²SCAN+rVV10 is typically 20 to 30% too narrow, by our tests."], "structure": {"cell": {"a": 7.134, "b": 11.684, "c": 12.376, "alpha": 105.01, "beta": 107.13, "gamma": 96.34}, "sites": [["P", "2i", 0.0042, 0.4296, 0.3366], ["P", "2i", 0.0362, 0.9495, 0.4209], ["P", "2i", 0.0379, 0.1029, 0.3457], ["P", "2i", 0.0369, 0.4732, 0.7955], ["P", "2i", 0.0467, 0.9887, 0.8463], ["P", "2i", 0.0822, 0.4172, 0.0656], ["P", "2i", 0.1193, 0.8342, 0.9082], ["P", "2i", 0.181, 0.2699, 0.1344], ["P", "2i", 0.2305, 0.6585, 0.3328], ["P", "2i", 0.2344, 0.8273, 0.6478], ["P", "2i", 0.2422, 0.7243, 0.7733], ["P", "2i", 0.2506, 0.1858, 0.6565], ["P", "2i", 0.2574, 0.7756, 0.2233], ["P", "2i", 0.2898, 0.3689, 0.3291], ["P", "2i", 0.2981, 0.2406, 0.8481], ["P", "2i", 0.3635, 0.0808, 0.9054], ["P", "2i", 0.3842, 0.6705, 0.089], ["P", "2i", 0.4038, 0.499, 0.129], ["P", "2i", 0.4627, 0.5449, 0.3249], ["P", "2i", 0.4889, 0.9737, 0.7723], ["P", "2i", 0.489, 0.0825, 0.65]], "relaxed_in": "r²SCAN+rVV10", "starting_structure": "a calculated one from the Materials Project"}, "values": {"host_band_gap_eV": 2.34, "stable_charges": [1, 0, -1], "transition_levels": [{"charges": "+1/0", "above_valence_band_eV": 0.44, "below_conduction_band_eV": 1.9}, {"charges": "0/-1", "above_valence_band_eV": 1.1, "below_conduction_band_eV": 1.25}], "formation_energy_with_fermi_level_at_valence_band_top_eV": {"+1": 0.42, "0": 0.86, "-1": 1.96}, "formation_energy_with_fermi_level_in_mid_gap_eV": 0.79, "growth_for_these_energies": {"favours_the_defect": "most", "chemical_potentials_from_elements_at_0_K_eV": {"Ge": -0.04, "P": 0.0}, "in_equilibrium_with": ["solid GeP from the Materials Project"]}, "unpaired_electrons": {"+1": 0, "0": 1, "-1": 0}, "capture_of_a_carrier": {"charge_before": 0, "captures": "electron", "zero_phonon_line_eV": 1.25, "relaxation_energy_eV": 0.28, "mean_phonon_energy_meV": 24, "huang_rhys_factor": 11.2, "classical_barrier_to_nonradiative_capture_eV": 0.86, "emission_peak_if_radiative_eV": 0.97, "emission_width_at_300_K_eV": 0.29}}, "ground_state": {"method": "r²SCAN+rVV10", "program": "our DFT code", "energy_above_hull_meV_per_atom": 0, "magnetic_order": "none"}, "notes_on_the_results": {"notes": ["Charges from +1 to −1 were calculated, in a supercell of 84 atoms whose images lie 12.4 Å apart. There, at one mean-value k-point, away from Γ, VASP relaxed eleven defect structures with PBEsol, and then, with r²SCAN+rVV10, the best at each charge that the defect held. A relaxation stops, often at its first step in the second functional, once it is predicted to gain under 4 meV more in the first or 8 meV in the second, and that gain is counted. One that runs out of steps may have up to 50 meV left. The size correction (after Kumagai and Oba) uses a static permittivity of 6.2 to 10.4 by axis. Of three sites it is on the one that is lowest at a charge of −1, by 0.03 and 0.15 eV in PBEsol. Its other charges were started only there, and on another site its levels may differ. Of the 21 sites that P has, only three were calculated.", "Aligned by the mean electrostatic potential, HSE06's valence-band top lies 0.29 eV below r²SCAN+rVV10's, and its conduction-band bottom 0.22 eV above r²SCAN+rVV10's, whose gap is 1.84 eV with the supercell's settings. Unless it is said below, a deep level stays put while those edges move, so its depth changes by that edge's shift.", "At a charge of −1, it has 3 P at 2.44 to 2.51 Å, where P had 3 P at 2.24 to 2.30 Å, and lies 0.3 Å off the site. At a charge of 0, with one unpaired electron and 44% of the atoms' spin on one Ge, it has 3 P at 2.39 to 2.50 Å, where P had 3 P at 2.24 to 2.30 Å. At a charge of +1, it has 3 P at 2.35 to 2.49 Å, where P had 3 P at 2.24 to 2.30 Å, and lies 0.3 Å off the site.", "At a charge of 0 the defect can capture an electron from the conduction-band bottom, which frees 1.25 eV. The atoms then move, by 3.0 amu^½ Å in mass-weighted distance, and give 0.28 eV to phonons, so the emission peaks at 0.97 eV. By the forces that set off that motion, the phonons' mean energy is 24 meV, and so the Huang–Rhys factor is 11. That makes the band 0.19 eV wide at half its height in the cold, and 0.29 eV at 300 K. The two states' parabolas cross 0.86 eV up, which is the classical barrier to capture without light. Any error in HSE06's gap passes into these energies. Stiff modes rule the phonons' mean energy, so the Huang–Rhys factor is a lower bound. In our tests in GaN, this method's emission peaks were 0.15 to 0.9 eV too low.", "With the Fermi level less than 0.39 eV below the conduction-band bottom its energy is below zero, so it would form until it had pushed the Fermi level back."]}, "run_times": {"this_property": ["Our DFT code, r²SCAN single point, 2 runs (42 atoms): 10 s (12 k-points) and 19 s (48 k-points) on 16 vCPUs (AMD EPYC).", "Our DFT code, r²SCAN single point with band energies, 4 runs (42 atoms, 12 k-points): from 16 s (bands at 15 k-points) to 51 s (bands at 74 k-points) on 16 vCPUs (AMD EPYC), summing to 2.4 min.", "Our DFT code, HSE06 single point with band energies (42 atoms, 6 k-points, bands at 8 k-points): 7.3 min on 32 vCPUs (AMD EPYC).", "Our DFT code, r²SCAN single point with band energies (42 atoms, 24 k-points, bands at 4 k-points): 14 s on 16 vCPUs (AMD EPYC).", "Our DFT code, r²SCAN DFPT Γ-point phonons, permittivity and Born charges with their ground state (42 atoms, 24 k-points, further k-points of its own for the field's response): 6.0 min on 16 vCPUs (AMD EPYC).", "pydefect, finite-size charge corrections, 12 runs: 2 to 5 s each on 4 vCPUs (AMD EPYC), summing to 43 s.", "Its runs, timed or not, include those on the perfect crystal, and any on an element, but not those behind its hull of competing phases."]}}